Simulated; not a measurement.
{"molecule": "SnH2Cl2", "what": "The cross section and rate for the ionisation of dichlorodihydridotin by electrons, with its polarisability, in the gas", "formula": "H2Cl2Sn", "about": "Each species is calculated as one molecule in vacuum, in its lowest form found. Molecules are chosen to fill series, and some have never been made.", "series": ["The ions of MH2Cl2, in the gas", "The ions of SnCl2X2, in the gas", "The ions of SnH2X2, in the gas", "The ions of SnHₙCl2, in the gas", "The ions of SnH₄₋ₙClₙ, in the gas", "The ions of SnH2Clₙ, in the gas"], "method": {"structure": "The lowest form found of the neutral, a singlet, from starts that the learned potential OrbMol-v2 proposed. It was relaxed in ωB97X-D3(BJ), in PySCF.", "cross_section": "The binary-encounter-Bethe (BEB) model of Kim and Rudd (Phys. Rev. A 50, 3954), a formula with no fitted constant, on the binding and kinetic energies of Hartree–Fock orbitals from PySCF 2.15.1. Those are in def2-TZVP. The level with the largest share (94%) of the orbital that ωB97X-D3(BJ)'s ion lacks is moved to ωB97M-V's vertical ionisation energy, as is any that lies above that, and the others keep Hartree–Fock's energies, which are often too deep. The rates depend strongly on those levels, so they're rougher than the peak. It's the total over all the ions that a collision gives, but leaves out excitation followed by autoionisation. Orbitals of like energies are listed together. Atoms beyond Ne have that basis uncontracted, and SBKJC core potentials, after Huo and Kim (Chem. Phys. Lett. 319, 576). Ionisation from those cores is left out.", "on_G₀W₀'s_levels": "The same sum, on ωB97X-D3(BJ)'s orbitals in that basis, with their binding energies from PySCF's G₀W₀ (density-fitted, by analytic continuation), and with no level moved. Each estimates a band of the photoelectron spectrum, without spin–orbit coupling, though beyond about 20 eV a real band often breaks up into satellites. Levels that DFT puts deeper than 40 eV only keep DFT's energies, and are marked so. A level's make-up is Löwdin's, in the free atoms' orbitals.", "dipole_and_polarisability": "ωB97M-V without its VV10 term, in PySCF, with all electrons in x2c-TZVPPall and diffuse functions. The polarisability is the electronic part alone, from the dipole in small static fields."}, "checks_against_measurements": ["On 13 measured peak cross sections of main-group molecules (etchants, CO2 and halides of Si, Ga, Ge and Sn), BEB on Hartree–Fock's levels is off by a mean of 1.54 Å² (20.6%), and it misses the limits that were set beforehand (20% in values, 50% in their differences, and 85% of those with the right sign). Its mean signed error is -9.8%, and its largest is 3.71 Å². Its differences between related molecules are 38% off, and 10 of the 11 that are clearly not zero have the right sign. On those 13, BEB on G₀W₀'s levels is off by 22.7%, and misses the limits too. On 7 more (alcohols, oxides of nitrogen and C2H2), which are too few to judge, the two are off by 12.5% and 20.6%, or 16.1% and 19.5% with a rough value for SiMe4.", "The rates, and the cross sections away from the peak, aren't checked.", "On 240 measured photoelectron bands up to 20 eV, of 50 small closed-shell molecules with no metal (matched in order), G₀W₀ is off by a mean of 0.24 eV (1.6%) and at most 1.0 eV, which passes the limit of 3% that was set beforehand. On 58 measured first bands of closed shells, many with heavy atoms, G₀W₀ is off by a mean of 0.15 eV (1.3%) and at most 0.5 eV, which passes the limit of 3% that was set beforehand. Radicals' aren't checked.", "On 16 measured polarisabilities (of hydrides, halides, three metallocenes and OsO4), ωB97M-V is off by a mean of 0.31 Å³ (3.6%), which passes the limit of 6% that was set beforehand, as do its trends. It had no case like this one, so this counts as unchecked."], "vertical_ionisation_energy_eV": {"ωB97M-V": 11.38, "PBE0-D3(BJ)": 10.96, "r²SCAN-D4": 10.71, "B2GP-PLYP-D3(BJ)": 11.22, "CCSD(T)": 11.43}, "Hartree–Fock_orbitals_[binding_eV,kinetic_eV,electrons]": [[12.2, 20.6, 2, "moved to the ionisation energy"], [12.5, 22.8, 4], [12.7, 22.8, 2], [14.1, 18.2, 2], [14.1, 21.2, 2], [14.3, 14.3, 2], [18.9, 11.6, 2], [29.4, 14.0, 4]], "BEB_cross_section_Å²": {"12 eV": 0.0744, "15 eV": 1.28, "20 eV": 4.06, "30 eV": 7.62, "50 eV": 10.2, "70 eV": 10.5, "100 eV": 9.93, "200 eV": 7.52, "500 eV": 4.24, "1000 eV": 2.52}, "its_peak": {"eV": 66, "Å²": 10.5}, "BEB_rate_coefficient_for_Maxwellian_electrons_m³_per_s": {"kT = 2 eV": {"value": 1.7e-16, "with_the_methods'_highest_and_lowest_ionisation_energies": [1.6e-16, 2e-16]}, "kT = 3 eV": {"value": 1.8e-15, "with_the_methods'_highest_and_lowest_ionisation_energies": [1.7e-15, 2e-15]}, "kT = 5 eV": {"value": 1.3e-14, "with_the_methods'_highest_and_lowest_ionisation_energies": [1.3e-14, 1.4e-14]}, "kT = 10 eV": {"value": 7.4e-14, "with_the_methods'_highest_and_lowest_ionisation_energies": [7.4e-14, 7.7e-14]}}, "on_G₀W₀'s_levels": {"G₀W₀_levels_[binding_eV,kinetic_eV,electrons,make-up]": [[11.6, 21.3, 2, "71% Cl 3p, 26% H 1s"], [11.9, 23.1, 4, "94% Cl 3p"], [12.0, 23.0, 2, "100% Cl 3p"], [13.4, 18.1, 2, "61% Cl 3p"], [13.4, 21.3, 2, "85% Cl 3p"], [13.7, 13.9, 2, "38% H 1s, 34% Sn 5p"], [17.7, 11.7, 2, "42% Sn 5s, 26% H 1s"], [24.7, 14.7, 2, "89% Cl 3s"], [25.2, 13.3, 2, "83% Cl 3s"]], "BEB_cross_section_Å²": {"12 eV": 0.0584, "15 eV": 1.69, "20 eV": 4.71, "30 eV": 8.55, "50 eV": 11.2, "70 eV": 11.4, "100 eV": 10.7, "200 eV": 8.07, "500 eV": 4.52, "1000 eV": 2.68}, "its_peak": {"eV": 64, "Å²": 11.5}, "BEB_rate_coefficient_for_Maxwellian_electrons_m³_per_s": {"kT = 2 eV": 2.1e-16, "kT = 3 eV": 2.1e-15, "kT = 5 eV": 1.6e-14, "kT = 10 eV": 8.4e-14}, "agreement": "Its first level, at 11.64 eV, is 2% above ωB97M-V's vertical ionisation energy without its spin–orbit shift. Its peak is 9% above that on Hartree–Fock's levels, and its rate at kT = 3 eV is 21% above theirs."}, "in_ωB97M-V": {"dipole_moment_D": 2.55, "mean_polarisability_Å³": 9.98}, "atoms_in_ωB97X-D3(BJ)_Å": "Sn 0.000 0.000 0.000; H 1.155 -1.023 -0.685; H 0.395 1.630 0.192; Cl -0.558 -0.847 2.071; Cl -1.908 -0.122 -1.289", "run_times": ["ωB97X-D3(BJ) relaxations of a neutral species, with its vibrations, and its single points in four functionals and with spin–orbit coupling, and its ions at that structure, its Hartree–Fock orbitals and its dipole in small fields, in PySCF (5 atoms): 192 s on 4 vCPUs (AMD EPYC).", "ωB97X-D3(BJ) single points of a neutral and its cation, with the neutral's Hartree–Fock orbitals and G0W0 levels, in PySCF (5 atoms): 32 s on 4 vCPUs (Intel Xeon)."]}